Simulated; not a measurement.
{"formula": "SrCaPdAu", "space_group": "Amm2", "property": "electric field gradients and quadrupole couplings", "method": {"name": "r²SCAN", "program": "our DFT code", "known_error": "These runs use's own PAW data, which differ from the ground state's."}, "notes": ["The gradients are for atoms at rest. Vzz is the tensor's principal value of largest size. A coupling is the size of eQVzz/h, for the isotope's tabulated quadrupole moment Q (Stone, IAEA, INDC(NDS)-0833, 2021).", "Spin–orbit coupling is left out, which can move the gradients at and beside Au. In our tests it moved some heavy elements' by next to nothing, and Bi's in Bi₂Se₃ by over half."], "caution": "Some of these results are doubtful; see the notes after them.", "structure": {"cell": {"a": 4.541, "b": 4.153, "c": 11.162}, "sites": [["Sr", "2a", 0, 0, 0], ["Ca", "2b", 0.5, 0, 0.2804], ["Pd", "2a", 0, 0, 0.72], ["Au", "2b", 0.5, 0, 0.57]], "relaxed_in": "r²SCAN", "starting_structure": "a calculated one from the Alexandria database"}, "values": {"sites": {"Sr": {"Vzz_1e21_V_per_m2": -0.72, "asymmetry": 0.82, "isotope": "87Sr", "quadrupole_coupling_size_MHz": 5.31, "highest_NQR_line_MHz": 0.834}, "Ca": {"Vzz_1e21_V_per_m2": -0.79, "asymmetry": 0.52, "isotope": "43Ca", "quadrupole_coupling_size_MHz": 0.775, "highest_NQR_line_MHz": 0.162}, "Pd": {"Vzz_1e21_V_per_m2": -4.53, "asymmetry": 0.31, "isotope": "105Pd", "quadrupole_coupling_size_MHz": 72.3, "highest_NQR_line_MHz": 21.3}, "Au": {"Vzz_1e21_V_per_m2": 20.7, "asymmetry": 0.09, "Vzz_axis": "along b", "isotope": "197Au", "quadrupole_coupling_size_MHz": 274, "highest_NQR_line_MHz": 137}}}, "ground_state": {"method": "r²SCAN", "program": "our DFT code", "energy_above_hull_meV_per_atom": 13, "magnetic_order": "none"}, "notes_on_the_results": {"notes": ["By Löwdin's projections in our DFT code, Au's d orbitals hold 9.69 electrons, and dxy + dx²−y² − (dxz + dyz)/2 − dz² is −0.01, with z along the axis of Vzz. These counts move charge from anions to cations, so they compare only between sites with like neighbours, and to about 0.03 electron. A positive imbalance makes Vzz more positive, but uneven p orbitals, which aren't counted, often outweigh it.", "The gradient at Pd is what is left of large parts that cancel. In our repeats of gradients over 0.3 × 10²¹ V/m² that passed our other checks, our DFT code's and VASP's sizes differed by over a quarter at 3 of 36 sites of Pd.", "The gradient at Au is less sure than the known error says. Those of linear gold(I) were 11 to 38% too small, and those of square-planar gold(III) up to 1.9 mm/s off, most of all where the measured one is near zero.", "At Sr, Ca and Pd, a coarser mesh of k-points may change the gradient by up to a quarter, or by 0.04 × 10²¹ V/m² where it is small.", "Where the asymmetry is near 1, Vzz's sign and axis say little."]}, "run_times": {"this_property": ["Our DFT code, r²SCAN single point with electric field gradients (4 atoms, 9,600 k-points): 1.7 min on 4 vCPUs (AMD EPYC).", "Our DFT code, r²SCAN single point with electric field gradients on a coarser k-mesh as a check (4 atoms, 3,900 k-points): 49 s on 4 vCPUs (Intel Xeon).", "Our DFT code, r²SCAN single point (4 atoms, 2,112 k-points): 50 s on 4 vCPUs (AMD EPYC).", "Together these used 14 vCPU-minutes."]}}